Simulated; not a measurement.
{"formula": "Ba3SrS4", "space_group": "P4/mmm", "property": "band gap under pressure", "method": {"name": "r²SCAN+rVV10, from cells of slightly less and more volume with the shape and atoms relaxed, at 0 K", "program": "dft", "known_error": "In our tests of r²SCAN on nine mostly stiff crystals without moments, the gap's dE/d ln V was on average 1.0 eV from the measured one and its dE/dP 7 meV per GPa, though a soft crystal's error per GPa can be many times that."}, "notes": ["The remaining notes are on the crystal's structure and ground state.", "The gap in r²SCAN+rVV10 is typically 20 to 30% too narrow, by our tests."], "structure": {"cell": {"a": 4.464, "c": 12.599}, "sites": [["Ba", "1a", 0, 0, 0], ["Ba", "2h", 0.5, 0.5, 0.254], ["Sr", "1b", 0, 0, 0.5], ["S", "1c", 0.5, 0.5, 0], ["S", "1d", 0.5, 0.5, 0.5], ["S", "2g", 0, 0, 0.2575]], "relaxed_in": "r²SCAN+rVV10", "starting_structure": "a calculated one from the Open Quantum Materials Database"}, "values": {"gap_slope_with_pressure_meV_per_GPa": -38.7, "gap_slope_with_log_volume_eV": 1.86, "least_direct_gap_slope_with_log_volume_eV": 1.86, "hydrostatic_bulk_modulus_GPa": 48.0}, "ground_state": {"method": "r²SCAN+rVV10", "program": "dft", "energy_above_hull_meV_per_atom": 20, "band_gap_eV": 2.51, "magnetic_order": "none"}, "notes_on_the_results": {"notes": ["With 2% less and more volume (steps of 0.02 in ln V), and the shape and atoms relaxed, the pressure changes by +1.00 and −0.92 GPa, which is a bulk modulus of 48.0 GPa. Each 1% of volume changes a by 0.33% and c by 0.33%.", "The r²SCAN+rVV10 gap changes by −38 meV when squeezed and by +36 meV when stretched, so dE/d ln V is 1.86 eV and dE/dP is −38.7 meV per GPa.", "The gap stays direct, so the least direct gap has nearly the same slope."]}, "run_times": {"this_property": ["r²SCAN+rVV10 relaxation in a fixed cell, 5 runs (8 atoms, 144 k-points): from 6 s to 8 s (both of those: 2 steps) on 16 vCPUs (AMD EPYC), summing to 36 s.", "r²SCAN+rVV10 single point with band energies, 3 runs (8 atoms, bands at 30 k-points): from 11 s to 12 s (both of those: 36 k-points) on 4 vCPUs (AMD EPYC), summing to 34 s.", "Together these used 12 vCPU-minutes."]}}